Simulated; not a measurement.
{"title": "an adsorbed RuO₃ taking F from the terrace, and leaving as RuO₃F, on Ru(0001) with 9 F on the cell's terrace", "sort": "a metal adatom's uptake of a ligand, and its desorption", "process": "chemical etching, by neutral molecules or atoms in a vacuum, with no ions, light or solvent", "equation": "*RuO₃ + *F → RuO₃F(g)", "notation": "A star marks an atom or group that is bound to the metal, and (g) one molecule in the gas. The adatom is written with every ligand that touches it, whether or not that also touches the terrace.", "surface": "Ru(0001), with one Ru adatom as *RuO₃, and 9 further F on the terrace in each cell (8.9 per nm²). A learned potential relaxed 240 arrangements, and DFT 3 of the lowest that have just those ligands on the adatom, a further F near it and a whole terrace. The lowest that kept those ligands and the terrace in DFT is used, and another form may be lower.", "series": [{"series": "A metal's adatom takes a ligand from the terrace and desorbs (the element that it takes: F; the atoms of that element that it already has: 0; its other ligands, which are O atoms: 3; the atoms of that element on the cell's terrace: 9)", "what_changes": "the metal and its face", "here": "Ru on Ru(0001)"}, {"series": "A metal's adatom takes a ligand from the terrace and desorbs (the metal and its face: Ru on Ru(0001); the element that it takes: F; the atoms of that element that it already has: 0; the atoms of that element on the cell's terrace: 9)", "what_changes": "its other ligands, which are O atoms", "here": 3}, {"series": "A metal's adatom takes a ligand from the terrace and desorbs (the metal and its face: Ru on Ru(0001); the element that it takes: F; the atoms of that element that it already has: 0; its other ligands, which are O atoms: 3)", "what_changes": "the atoms of that element on the cell's terrace", "here": 9}], "method": {"slab": "The slab was cut from the bulk crystal, with 4 atomic layers. The lowest 2 are held at the bulk's places. For this record DFT relaxed all but the 32 held atoms of the slab's 77 (Ru₆₅O₃F₉), in a periodic cell of 10.79 by 10.79 Å at 120° (1.01 nm²) that is 20 Å high.", "dft": "Plane-wave PAW DFT, with a cutoff of 570 eV (around which the plane waves fade out), a 3×3 mesh of k-points shifted from Γ by 0.5 and 0.5 of a step, Gaussian smearing of 0.2 eV and a dipole correction. Each gas is one molecule in a box, at the same cutoff. Structures were converged on r²SCAN+rVV10's own forces, to 0.03 eV/Å unless a doubt says otherwise, by our optimiser, in which a learned potential only chooses the next point. Each energy is then a single point with a search for lower electronic states, magnetic ones included. The values in rev-vdW-DF2 and RPBE are such single points on r²SCAN+rVV10's structures, and not those methods' own minima or saddles. RPBE has no dispersion term, so can put a state that dispersion binds, as it does a large adsorbed molecule, far too high.", "search": "Paths were searched with the potential PET-MAD (PET-MAD-S 1.6, learned from r²SCAN without spin), with D3(BJ) added. From 8 choices of reacting atoms it relaxed 380 poses with the bonds half made, tried to climb from 25 of them to saddles, and drove the bonds from 40 other starts, and found 45 paths, repeats included. The choices were of these sorts: with F pulled along the terrace; with F pulled off the terrace. 2 of the lowest paths were then tried in DFT. The record gives the lowest, preferring those without side reactions. Each saddle has a negative curvature in DFT, and was followed down on both sides. A lower path, or another reaction altogether, may exist. Beside those counts, a second search from 52 new starts, with another learned potential, offered DFT three further paths. A further search with the first potential set a terrace's F down all around the group, and pulled it in from 6 places where it came to rest. That gave no path, or none that looked clearly better, for DFT to follow. Lastly, a learned potential tried 218 hops, turns and uptakes, in search of a lower route, with any minima that the terrace's symmetry or an exchange of like atoms relates taken as one. That gave none that DFT confirmed as clearly lower.", "zero_point_terms": "They are harmonic, from the vibrations of 13 atoms at and around the reacting bonds, with all the others held.", "warnings": "The optimiser's points go through the program's interface for dynamics, which can warn of a trajectory's energy whenever the search jumps to an unrelated structure. A real change of electronic state at a given structure shows against its single point, and is then listed as a doubt."}, "known_errors": ["This sort of step hasn't been checked against measurements. In a related check of 14 measured bonds of H, O, Cl and I atoms to metals, r²SCAN+rVV10 overbound by a mean 12% (28% in the four with a halogen), where RPBE erred by 5%.", "In 25 such steps whose site and path were searched again, from other seeds and harder, the barrier moved by a mean 0.09 eV (16%). It fell by 0.1 to 0.2 eV in four, and rose by 0.1 to 0.5 eV in six. ", "Energies are electronic ones, extrapolated to no smearing, with no zero-point, thermal or entropy terms and no spin–orbit coupling. They hold for this slab and coverage, and the slab's size wasn't varied for this case.", "The adatom stands for one that a step edge, an ion or earlier etching has supplied, and the cost of making it isn't included. Real metals often etch through a thicker reacted layer, or as dimers and trimers, which weren't calculated."], "doubts": ["The leaving molecule has an open shell, for which semilocal DFT without spin–orbit coupling is less sure. That bears only on the energies to the gas.", "Some of these results are doubtful; see the notes after them."], "reacting_bonds": {"mechanism_searched": "The adatom binds one more F, which may also stay bound to the terrace. The path ends at the adsorbed RuO₃F, if that has a minimum, and the desorption is then given only as an energy.", "bonds_to_form": ["Ru65–F71"], "bonds_free_to_break_or_stay": ["Ru53–F71", "Ru57–F71", "Ru56–F71"]}, "outcome": "Two saddles were found on the path. The step's largest rise is from the surface before the step to the products apart. At the path's end the new ligand is clear of the terrace.", "values": [{"quantity": "barrier", "definition": "The energy of saddle 2 less that of the surface before the step. It's the path's largest rise from a minimum to a later saddle.", "eV": {"r²SCAN+rVV10": 1.1, "rev-vdW-DF2": 0.98, "RPBE": 0.96}, "agreement": "The slab's 2 methods with dispersion span 0.12 eV, or 11% of r²SCAN+rVV10's value.", "zero_point_term_to_add_eV": {"r²SCAN+rVV10": 0.0}}, {"quantity": "reverse barrier", "definition": "The energy of saddle 2 less that of the path's end. It's the largest such rise on the way back from the path's end, from a minimum that has the new bond, and before any clearly lower one that lacks it.", "eV": {"r²SCAN+rVV10": 0.74, "rev-vdW-DF2": 0.71, "RPBE": 0.94}, "agreement": "The slab's 2 methods with dispersion span 0.03 eV, or 4% of r²SCAN+rVV10's value.", "zero_point_term_to_add_eV": {"r²SCAN+rVV10": -0.02}}, {"quantity": "largest rise", "definition": "Each method's own largest rise from one state to a later one, between the reactants and the products, among the states that it calculated. In r²SCAN+rVV10 it's from the surface before the step to the products apart.", "eV": {"r²SCAN+rVV10": 4.67, "rev-vdW-DF2": 4.04, "RPBE": 1.98}, "agreement": "The slab's 2 methods with dispersion span 0.63 eV, or 13% of r²SCAN+rVV10's value.", "zero_point_term_to_add_eV": {"r²SCAN+rVV10": -0.04}}, {"quantity": "reaction energy", "definition": "The energy of the products apart less that of the surface before the step. It's negative where the step releases energy. The surface after is the lowest of 3 relaxed forms.", "eV": {"r²SCAN+rVV10": 4.67, "rev-vdW-DF2": 4.04, "RPBE": 1.98}, "agreement": "The slab's 2 methods with dispersion agree on the sign, and span 0.63 eV, or 13% of r²SCAN+rVV10's value. RPBE, without dispersion, has the same sign as r²SCAN+rVV10.", "zero_point_term_to_add_eV": {"r²SCAN+rVV10": -0.04}}, {"quantity": "reaction energy before anything leaves", "definition": "The energy of the path's end less that of the surface before the step. The path's end may not be the adsorbed product's lowest form.", "eV": {"r²SCAN+rVV10": 0.36, "rev-vdW-DF2": 0.26, "RPBE": 0.03}, "agreement": "The slab's 2 methods with dispersion agree on the sign, and span 0.10 eV, or 28% of r²SCAN+rVV10's value.", "zero_point_term_to_add_eV": {"r²SCAN+rVV10": 0.02}}, {"quantity": "desorption energy of what leaves", "definition": "The energy of the products apart less that of the path's end. It includes the surface's relaxation afterwards, and no barrier to it was searched for. The path's end may not be the adsorbed product's lowest form.", "eV": {"r²SCAN+rVV10": 4.31, "rev-vdW-DF2": 3.78, "RPBE": 1.95}, "agreement": "The slab's 2 methods with dispersion agree on the sign, and span 0.53 eV, or 12% of r²SCAN+rVV10's value. RPBE, without dispersion, has the same sign as r²SCAN+rVV10.", "zero_point_term_to_add_eV": {"r²SCAN+rVV10": -0.06}}, {"quantity": "reaction energy to the lowest adsorbed product found", "definition": "The energy of the lowest adsorbed product of a separate search, to which no path was calculated, less that of the surface before the step. In it the adatom is on 3 terrace atoms, and has O at 1.81 Å (on 1 terrace atom), O at 1.81 Å (on 1 terrace atom), O at 1.82 Å (on 1 terrace atom) and F at 1.89 Å (clear of the terrace).", "eV": {"r²SCAN+rVV10": 0.19, "rev-vdW-DF2": 0.15, "RPBE": -0.12}, "agreement": "The slab's 2 methods with dispersion agree on the sign, and span 0.04 eV, or 21% of r²SCAN+rVV10's value. RPBE, without dispersion, has the opposite sign to r²SCAN+rVV10."}, {"quantity": "desorption energy from the lowest adsorbed product found", "definition": "The energy of the products apart less that of this adsorbed product. No barrier to it was searched for.", "eV": {"r²SCAN+rVV10": 4.48, "rev-vdW-DF2": 3.89, "RPBE": 2.09}, "agreement": "The slab's 2 methods with dispersion agree on the sign, and span 0.59 eV, or 13% of r²SCAN+rVV10's value. RPBE, without dispersion, has the same sign as r²SCAN+rVV10."}], "rate_constants": {"about": "log₁₀ of rates in s⁻¹ over one saddle at one site, by harmonic transition-state theory. Each takes its method's energies, and r²SCAN+rVV10's quantum vibrations of the atoms that the zero-point terms cover, with those under 50 cm⁻¹ raised to that. The spread is that of the methods with dispersion. It isn't the whole error, since tunnelling, other paths, anharmonic motion and the other atoms' entropy are left out. None is given where a barrier is too low for the theory, or from a molecule that the method binds by under 3kT. They haven't been checked against measurements, and aren't rates of growth or etching.", "tables": [{"of": "From the surface before the step over saddle 2. The products lie above this saddle, so the whole step can be far slower.", "rates": [{"celsius": 25, "log10_per_second": {"r²SCAN+rVV10": -6.3, "rev-vdW-DF2": -4.2, "RPBE": -4.0}, "spread_in_decades": 2.1}, {"celsius": 250, "log10_per_second": {"r²SCAN+rVV10": 1.7, "rev-vdW-DF2": 2.9, "RPBE": 3.0}, "spread_in_decades": 1.2}, {"celsius": 600, "log10_per_second": {"r²SCAN+rVV10": 5.9, "rev-vdW-DF2": 6.7, "RPBE": 6.7}, "spread_in_decades": 0.8}]}, {"of": "Backwards from the path's end over saddle 2.", "rates": [{"celsius": 25, "log10_per_second": {"r²SCAN+rVV10": 0.2, "rev-vdW-DF2": 0.6, "RPBE": -3.2}, "spread_in_decades": 0.4}, {"celsius": 250, "log10_per_second": {"r²SCAN+rVV10": 5.5, "rev-vdW-DF2": 5.7, "RPBE": 3.5}, "spread_in_decades": 0.2}, {"celsius": 600, "log10_per_second": {"r²SCAN+rVV10": 8.3, "rev-vdW-DF2": 8.4, "RPBE": 7.1}, "spread_in_decades": 0.1}]}]}, "notes": ["In the surface after the step the other adsorbed F atoms are in the lowest arrangement that was relaxed for this record, so the energies to the gas include their rearranging.", "DFT's first search ran out of steps or time with its best path's top at +1.30 eV from the surface before the step in r²SCAN+rVV10. It then tried the proposed paths whose lower saddles it had converged but not followed. This record gives the second path. The first's reaction energy is +4.67 eV.", "rev-vdW-DF2's values are less sure, since the program warned of saddle 2 and the path's end (density in vacuum).", "RPBE's values are less sure, since the program warned of the path's end (density in vacuum)."], "states": {"about": "All of these are r²SCAN+rVV10's, unless a key names another method. An atom's number is its place in the cell, and a bonded neighbour is any atom within about 1.3 times the sum of the covalent radii, which at a saddle can be a mere contact. Energies count from the surface before the step, with any arriving gas far away. An imaginary wavenumber is from DFT's curvature along a direction that the optimiser's model gave, so its size is a lower limit. Atoms' moments are Hirshfeld's. Where a molecule has no bound empty level, its LUMO is a state of its box. A d band's centre is taken from 10 eV below the Fermi level to 5 eV above. The dipole is the whole cell's, and is positive where its positive end is on top.", "in_order": [{"state": "the surface before the step", "is": "a minimum", "energy_eV": 0.0, "lengths_Å": {"Ru65–F71": 4.02, "Ru53–F71": 2.18, "Ru57–F71": 2.2, "Ru56–F71": 2.28}, "bonded_neighbours_Å": {"Ru53": "F71 2.18, F72 2.28, 9 Ru at 2.56 to 2.77", "Ru56": "F77 2.26, F71 2.28, F70 2.30, 9 Ru at 2.58 to 2.73", "Ru57": "F71 2.20, F76 2.27, 9 Ru at 2.57 to 2.77", "Ru65": "O66 1.79, O67 1.79, O68 1.80, Ru54 2.54, Ru58 2.55, Ru59 2.55", "F71": "Ru53 2.18, Ru57 2.20, Ru56 2.28"}, "bader_charges_e": {"Ru53": 0.37, "Ru56": 0.45, "Ru57": 0.38, "Ru65": 1.39, "F71": -0.63}, "work_function_eV": 6.86, "d_band_centres_from_the_fermi_level_eV": {"Ru53": -1.81, "Ru56": -1.79, "Ru57": -1.84, "Ru65": -2.42}, "dipole_e_Å": -0.98}, {"state": "the path's start", "is": "a minimum", "energy_eV": 0.0, "lengths_Å": {"Ru65–F71": 4.02, "Ru53–F71": 2.18, "Ru57–F71": 2.2, "Ru56–F71": 2.29}}, {"state": "saddle 1", "is": "a saddle", "energy_eV": 0.27, "lengths_Å": {"Ru65–F71": 3.32, "Ru53–F71": 1.93, "Ru57–F71": 2.91, "Ru56–F71": 2.94}, "angles_deg": {"Ru53–F71–Ru65": 84, "Ru57–F71–Ru65": 94, "Ru56–F71–Ru65": 142}, "imaginary_wavenumber_per_cm": 81, "bonded_neighbours_Å": {"Ru53": "F71 1.93, 9 Ru at 2.52 to 2.72", "Ru56": "F70 2.25, F77 2.26, 9 Ru at 2.56 to 2.76", "Ru57": "F76 2.11, 9 Ru at 2.55 to 2.72", "Ru65": "O66 1.79, O67 1.79, O68 1.80, Ru54 2.54, Ru58 2.55, Ru59 2.56", "F71": "Ru53 1.93"}, "bader_charges_e": {"Ru53": 0.41, "Ru56": 0.38, "Ru57": 0.32, "Ru65": 1.4, "F71": -0.59}, "work_function_eV": 6.92, "dipole_e_Å": -1.01, "other_bonds_since_the_reactants": "Ru53–F72 parted"}, {"state": "intermediate 1", "is": "a minimum", "energy_eV": 0.26, "lengths_Å": {"Ru65–F71": 3.34, "Ru53–F71": 1.93, "Ru57–F71": 2.89, "Ru56–F71": 2.93}, "other_bonds_since_the_reactants": "Ru50–F75 and Ru61–F75 formed, and Ru53–F72 parted"}, {"state": "saddle 2", "is": "a saddle", "energy_eV": 1.1, "lengths_Å": {"Ru65–F71": 1.93, "Ru53–F71": 2.91, "Ru57–F71": 3.99, "Ru56–F71": 4.5}, "angles_deg": {"Ru53–F71–Ru65": 87, "Ru57–F71–Ru65": 88, "Ru56–F71–Ru65": 116}, "imaginary_wavenumber_per_cm": 126, "bonded_neighbours_Å": {"Ru53": "F72 2.37, 9 Ru at 2.56 to 2.75", "Ru56": "F77 2.20, F70 2.27, 9 Ru at 2.57 to 2.73", "Ru57": "F76 2.10, 9 Ru at 2.55 to 2.75", "Ru65": "O66 1.82, O67 1.89, O68 1.89, F71 1.93, Ru58 2.49, Ru54 2.52, Ru59 2.71", "F71": "Ru65 1.93"}, "bader_charges_e": {"Ru53": 0.23, "Ru56": 0.35, "Ru57": 0.28, "Ru65": 1.51, "F71": -0.6}, "work_function_eV": 7.14, "dipole_e_Å": -1.14, "other_bonds_since_the_reactants": "Ru50–F75 and Ru61–F75 formed"}, {"state": "the path's end", "is": "a minimum", "energy_eV": 0.36, "lengths_Å": {"Ru65–F71": 1.89, "Ru53–F71": 5.05, "Ru57–F71": 5.72, "Ru56–F71": 6.84}, "bonded_neighbours_Å": {"Ru53": "F72 2.14, 9 Ru at 2.55 to 2.75", "Ru56": "F77 2.22, F70 2.24, 9 Ru at 2.58 to 2.70", "Ru57": "F76 2.10, 9 Ru at 2.55 to 2.75", "Ru65": "O66 1.81, O68 1.81, O67 1.82, F71 1.89, Ru58 2.60, Ru59 2.61, Ru54 2.61", "F71": "Ru65 1.89"}, "bader_charges_e": {"Ru53": 0.26, "Ru56": 0.35, "Ru57": 0.28, "Ru65": 1.71, "F71": -0.53}, "work_function_eV": 7.62, "dipole_e_Å": -1.41, "other_bonds_since_the_reactants": "Ru50–F75 and Ru61–F75 formed"}, {"state": "the surface after the step", "is": "a minimum", "bonded_neighbours_Å": {"Ru53": "F77 2.33, 9 Ru at 2.54 to 2.77", "Ru56": "F77 2.36, F70 2.38, 9 Ru at 2.54 to 2.76", "Ru57": "F77 2.10, 9 Ru at 2.55 to 2.71"}, "bader_charges_e": {"Ru53": 0.28, "Ru56": 0.27, "Ru57": 0.26}, "work_function_eV": 6.85, "dipole_e_Å": -0.98}, {"state": "the leaving gas", "is": "a molecule of RuO₃F", "lengths_Å": {"Ru65–F71": 1.84}, "bonded_neighbours_Å": {"Ru65": "O67 1.68, O68 1.68, O66 1.71, F71 1.84", "F71": "Ru65 1.84"}, "bader_charges_e": {"Ru65": 2.31, "F71": -0.52}, "moments_muB": {"molecule": 1.0, "Ru65": 0.48, "O66": 0.42}, "homo_lumo_gap_eV": {"r²SCAN+rVV10": 0.75}}]}, "structures": {"about": "Positions in Å of the reacting groups and the atoms that hold them, with the vacuum along +z. The minima and saddles are r²SCAN+rVV10's. The slab is periodic in its plane, so two bonded atoms may be printed a cell apart.", "the path's start": "Ru53 4.01 0.77 12.31; Ru54 2.60 3.06 12.36; Ru56 5.38 -1.56 12.33; Ru57 6.78 0.79 12.31; Ru58 5.49 3.07 12.38; Ru59 4.06 5.56 12.38; Ru65 4.02 3.88 14.30; O66 3.99 5.67 14.36; O67 5.56 2.96 14.35; O68 2.46 2.98 14.34; F71 5.39 0.13 13.88", "saddle 1": "Ru53 4.11 0.77 12.28; Ru54 2.61 3.02 12.38; Ru56 5.41 -1.56 12.29; Ru57 6.78 0.78 12.28; Ru58 5.54 3.06 12.38; Ru59 4.05 5.54 12.37; Ru65 4.06 3.85 14.29; O66 3.97 5.63 14.35; O67 5.65 3.03 14.35; O68 2.51 2.93 14.35; F71 4.55 0.56 14.14", "saddle 2": "Ru53 4.03 0.80 12.32; Ru54 2.59 3.06 12.36; Ru56 5.41 -1.55 12.32; Ru57 6.78 0.75 12.29; Ru58 5.54 3.05 12.35; Ru59 4.07 5.47 12.40; Ru65 4.10 3.55 14.32; O66 4.08 5.37 14.33; O67 5.93 3.12 14.21; O68 2.25 3.17 14.22; F71 4.09 1.77 15.06", "the path's end": "Ru53 4.01 0.76 12.28; Ru54 2.64 3.08 12.35; Ru56 5.39 -1.56 12.32; Ru57 6.76 0.76 12.30; Ru58 5.47 3.05 12.36; Ru59 4.06 5.53 12.37; Ru65 4.06 3.87 14.38; O66 4.03 5.68 14.32; O67 5.59 2.89 14.31; O68 2.47 3.02 14.29; F71 4.05 3.86 16.27"}, "notes_on_the_results": {"doubts": ["The program warned of the electronic state or energy of the lowest adsorbed product (density in vacuum).", "DFT also followed a path whose top lies 0.42 eV lower. It was passed over for a side reaction or for its product, so there may be an easier way.", "The program warned of the electronic state or energy of the path's end (density in vacuum)."]}, "run_times": ["search for an adatom's site with the learned potential PET-MAD and D3(BJ), 2 runs (77 atoms): 553 to 894 s each on 16 vCPUs (AMD EPYC).", "r²SCAN+rVV10 relaxation, with the learned potential PET-MAD choosing the steps, 14 runs (72 to 77 atoms): 198 to 1,063 s each on 16 vCPUs (AMD EPYC, AMD EPYC 9755, Intel Xeon, Intel Xeon 6975P-C).", "r²SCAN+rVV10 single point, with a search for lower electronic states, 24 runs (72 to 77 atoms): 859 to 5,641 s each on 16 vCPUs (AMD EPYC, AMD EPYC 9755, Intel Xeon, Intel Xeon 6975P-C, Intel Xeon Platinum 8488C).", "r²SCAN+rVV10 relaxations of a molecule in the DFT code, from several shapes and spins (5 atoms): 1,970 s on 8 vCPUs (Intel Xeon).", "starts for a second search with the learned potential PET-MAD and D3(BJ), 2 runs (77 atoms): 211 to 339 s each on 8 vCPUs (AMD EPYC).", "searches for saddles and their ends with a learned potential, and not DFT, 7 runs (77 atoms): 9 to 104 s each on one shared H100.", "single points on a second search's paths with the learned potential PET-MAD and D3(BJ), 2 runs (77 atoms): 75 to 102 s each on 4 vCPUs (AMD EPYC, Intel Xeon).", "search for the step's paths with the learned potential PET-MAD and D3(BJ), 2 runs (77 atoms): 659 to 1,160 s each on 16 vCPUs (Intel Xeon).", "r²SCAN+rVV10 search for saddles and their ends in the DFT code, with the learned potential PET-MAD choosing the steps, 3 runs (77 atoms): 11,413 to 54,055 s each on 16 vCPUs (AMD EPYC, AMD EPYC 9755, Intel Xeon).", "relaxations with the learned potential PET-MAD and D3(BJ) (72 atoms): 378 s on 8 vCPUs (AMD EPYC).", "r²SCAN+rVV10 relaxation of a molecule in the DFT code, with the learned potential PET-MAD choosing the steps, 3 runs (5 atoms): 151 to 391 s each on 8 vCPUs (AMD EPYC, AMD EPYC 9755).", "r²SCAN+rVV10 single point of a molecule in the DFT code, with a search for lower electronic states, 3 runs (5 atoms): 72 to 100 s each on 8 vCPUs (AMD EPYC, AMD EPYC 9755).", "rev-vdW-DF2 single point of a molecule in the DFT code, with a search for lower electronic states, 2 runs (5 atoms): 48 to 62 s each on 8 vCPUs (AMD EPYC 9755).", "RPBE single point of a molecule in the DFT code, with a search for lower electronic states, 2 runs (5 atoms): 24 to 30 s each on 8 vCPUs (AMD EPYC 9755).", "rev-vdW-DF2 single point, with a search for lower electronic states, 2 runs (77 atoms): 546 to 614 s each on 16 vCPUs (AMD EPYC 9755, Intel Xeon Platinum 8488C).", "RPBE single point, with a search for lower electronic states, 2 runs (77 atoms): 508 to 526 s each on 16 vCPUs (AMD EPYC 9755).", "rev-vdW-DF2 single points on 5 structures in the DFT code, with a search for lower electronic states (77 atoms): 3,217 s on 16 vCPUs (AMD EPYC 9755).", "RPBE single points on 5 structures in the DFT code, with a search for lower electronic states (77 atoms): 3,001 s on 16 vCPUs (AMD EPYC 9755).", "r²SCAN+rVV10 force constants by finite differences in the DFT code, 11 runs (72 to 77 atoms): 1,858 to 5,583 s each on 16 vCPUs (AMD EPYC 9755, Intel Xeon 6975P-C, Intel Xeon Platinum 8488C).", "r²SCAN+rVV10 force constants by finite differences in the DFT code, 2 runs (5 atoms): 438 to 639 s each on 8 vCPUs (AMD EPYC 9755).", "rev-vdW-DF2 single points on 4 structures in the DFT code, with a search for lower electronic states (77 atoms): 1,480 s on 16 vCPUs (Intel Xeon 6975P-C).", "RPBE single points on 4 structures in the DFT code, with a search for lower electronic states (77 atoms): 1,501 s on 16 vCPUs (Intel Xeon 6975P-C).", "search for paths from an adatom's other sides with the learned potential PET-MAD and D3(BJ) (77 atoms): 890 s on 16 vCPUs (Intel Xeon).", "relaxations with a learned potential, and not DFT (77 atoms): 1 s on one shared H100.", "r²SCAN+rVV10 rough relaxation of a proposed saddle across its mode in the DFT code, with the learned potential PET-MAD choosing the steps, 7 runs (77 atoms): 159 to 458 s each on 16 vCPUs (AMD EPYC 9755, Intel Xeon 6975P-C).", "r²SCAN+rVV10 rough relaxation of a proposed minimum in the DFT code, with the learned potential PET-MAD choosing the steps, 4 runs (77 atoms): 198 to 410 s each on 16 vCPUs (AMD EPYC 9755, Intel Xeon 6975P-C)."]}